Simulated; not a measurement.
{"formula": "BaV2(P2O7)2", "space_group": "P-1", "property": "vacancy", "of": {"defect": "Ba vacancy", "charge": 0}, "method": {"name": "r²SCAN+U (U = 1 eV on V) supercell, relaxed in a fixed cell", "program": "dft", "known_error": ""}, "notes": ["It is in a ferromagnetic supercell of 105 atoms that repeats every 10.9 Å.", "In the compound the chemical potential of Ba is at most its element's, and wherever it is lower, the vacancy costs less by as much.", "Only the neutral defect was calculated, though in a crystal with a gap a charged one may cost less.", "The remaining notes are on the crystal's structure and ground state.", "In our tests on oxides, the gap in r²SCAN with a U missed measured ones by 0.5 eV on average, and was about as often too wide as too narrow.", "r²SCAN+U can choose the wrong magnetic order, or give one to a crystal that really has none."], "caution": "The crystal's structure or ground state is in some doubt; see the notes after the results.", "structure": {"cell": {"a": 6.158, "b": 6.31, "c": 7.912, "alpha": 96.44, "beta": 101.26, "gamma": 105.72}, "sites": [["Ba", "1a", 0, 0, 0], ["V", "2i", 0.3789, 0.6946, 0.2296], ["P", "2i", 0.1854, 0.47, 0.8096], ["P", "2i", 0.4792, 0.2468, 0.3341], ["O", "2i", 0.0628, 0.6764, 0.2612], ["O", "2i", 0.2176, 0.6462, 0.9674], ["O", "2i", 0.261, 0.601, 0.6589], ["O", "2i", 0.3108, 0.3609, 0.2429], ["O", "2i", 0.3355, 0.3144, 0.8463], ["O", "2i", 0.4327, 0.0233, 0.2175], ["O", "2i", 0.472, 0.2314, 0.521]], "relaxed_in": "r²SCAN+U (U = 1 eV on V)", "starting_structure": "a calculated one from the Materials Project"}, "values": {"formation_energy_with_its_atom_put_in_its_element_eV": 8.08, "element_as": "bcc Ba (space group Im-3m)", "change_of_net_moment_muB": -2.0}, "ground_state": {"method": "r²SCAN+U", "program": "dft", "energy_above_hull_meV_per_atom": 0, "magnetic_order": "ferromagnetic", "kind_of_order_is_decided_in_this_method": false}, "notes_on_the_results": {"notes": ["Relaxing moves the nearest atoms: 10 O by between 0.04 Å inwards and 0.16 Å outwards.", "The crystal's gap in r²SCAN+U is 1.57 eV, and the vacancy leaves 4.0 empty states in it, about 0.5 eV above the valence band. Further empty levels lie down to about 0.2 eV under the conduction band.", "If Ba's charge in the crystal is +2, as was assumed, its vacancy leaves two holes. A U can hold them on single atoms, so relaxations were started with them on chosen atoms, and with none chosen. In the lowest, they go mainly to 2 V at 3.7 Å from the empty site. The moment within those atoms' spheres is 0.9 μB, against 1.5 in the crystal. Every start ended in that state. No start put a lone hole on a single anion. Other placements may be lower.", "A learned potential (PET-OMat) gave DFT its first guess. It also pushed the atoms around this vacancy to look for other minima, and the lowest that it reached in that way led DFT to the same energy as another starting structure. Two further starting structures for DFT had a new bond between two of the vacancy's anions. Those gave no clearly lower form.", "The remaining notes are on the crystal's structure and ground state.", "The magnetic order is undecided, since the lowest states are too close to rank with confidence.", "The gap depends on the order: in r²SCAN+U and on the same k-points, another state, with opposed spins and no net moment, has a gap that is 0.18 eV wider."]}, "run_times": {"this_property": ["The learned potential PET-OMat, relaxations of a supercell with a vacancy (104 atoms, 1 defect position): 98 s on 16 vCPUs (AMD EPYC).", "r²SCAN+U relaxation in a fixed cell, 13 runs (8 k-points, spin-polarised): from 2.4 min (105 atoms, 6 steps) to 20 min (104 atoms, 12 steps) on 16 vCPUs (Intel Xeon), summing to 2.5 h.", "r²SCAN+U single point, 3 runs (spin-polarised): from 11 s (21 atoms, 40 k-points) to 77 s (104 atoms, 12 k-points) on 16 vCPUs (Intel Xeon), summing to 1.9 min.", "Together these used 41 vCPU-hours.", "Its runs, timed or not, include those on the perfect crystal, but not any shared ones behind its element's energy."]}}